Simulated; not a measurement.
{"formula": "HfNb3Zn8", "space_group": "P3m1", "property": "plasma frequency and Fermi velocity", "method": {"name": "r²SCAN", "program": "The DFT code and BoltzTraP2 26.3.1", "known_error": "In our tests on 28 metals, its plasma frequencies missed the measured ones by 13% in the median and were mostly too high, most of all in the magnets Fe and FeSn, at 1.7 and 2.6 times the measured."}, "notes": ["BoltzTraP2 interpolated the bands from 182 irreducible k-points. The sums over the Fermi surface are at 300 K, without spin–orbit coupling. The plasma frequency is Drude's, unscreened. All electrons are taken to have one mean free path λ, which isn't calculated. Correlations that make electrons heavier are left out.", "These are the figures of the magnetic order that is given, and can change much with that order.", "The remaining notes are on the crystal's structure and ground state.", "r²SCAN can give a metal moments that are too large, or that the real one lacks, and can choose the wrong order."], "values": {"plasma_frequency_eV": 1.98, "rms_fermi_velocity_1e5_m_per_s": 2.14, "resistivity_times_mean_free_path_1e-16_ohm_m2": 29.5, "lowest_plasma_frequency_eV": 1.69, "highest_plasma_frequency_eV": 2.11, "resistivity_times_mean_free_path_along_best_axis_1e-16_ohm_m2": 27.1, "resistivity_times_mean_free_path_along_worst_axis_1e-16_ohm_m2": 35.8}, "structure": {"cell": {"a": 5.069, "c": 8.142}, "sites": [["Hf", "1a", 0, 0, 0], ["Nb", "1a", 0, 0, 0.3664], ["Nb", "1b", "1/3", "2/3", 0.5007], ["Nb", "1b", "1/3", "2/3", 0.859], ["Zn", "1c", "2/3", "1/3", 0.4313], ["Zn", "1c", "2/3", "1/3", 0.9304], ["Zn", "3d", 0.4941, 0.5059, 0.1853], ["Zn", "3d", 0.8386, 0.1614, 0.6784]], "relaxed_in": "r²SCAN", "starting_structure": "a calculated one from the Alexandria database"}, "ground_state": {"method": "r²SCAN", "program": "dft", "energy_above_hull_meV_per_atom": 15, "magnetic_order": "antiferromagnetic"}, "notes_on_the_results": {"notes": ["The plasma frequency is 2.11 eV in the ab plane and 1.69 along c, with a root mean square of 1.98. On their own k-mesh, these sums have 0.50 states per eV and atom at the Fermi level.", "The resistivity times λ is 27.1 × 10⁻¹⁶ Ω m² in the ab plane and 35.8 along c, with a harmonic mean of 29.5."]}, "run_times": {"this_property": ["r²SCAN single point with band energies, 5 runs (24 atoms, 300 k-points, spin-polarised): from 77 s (bands at 27 k-points) to 4.9 min (bands at 320 k-points) on 16 vCPUs (AMD EPYC), summing to 15 min.", "BoltzTraP2, band interpolation and Boltzmann transport, 3 runs (24 atoms): from 4 s (24 bands, 27 irreducible k-points) to 5 s (28 bands, 182 irreducible k-points) on 4 vCPUs (Intel Xeon), summing to 13 s.", "Together these used 4.1 vCPU-hours."]}}